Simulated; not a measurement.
{"formula": "MgZn7O8", "space_group": "Cm", "property": "thermal expansion", "method": {"name": "the quasi-harmonic approximation to first order (Grüneisen's relation), by finite displacements in r²SCAN", "program": "The DFT code for the forces and stresses, with our own scripts for the phonons and their sums", "known_error": "In our test of r²SCAN on 31 insulators without moments, mostly simple and all bonded in three dimensions, the mean coefficient near 300 K was typically 9% from the measured one, and nine in ten were within 20%, while the seven whose axes were compared, all uniaxial, were typically 1 × 10⁻⁶/K off along an axis and 4 at worst, which a crystal that expands more may exceed."}, "notes": ["The phonons are frozen waves at 2 special wavevectors, in supercells of up to 32 atoms, with the crystal pulled and pushed by up to 0.8%.", "The modes and the stiffness are kept as at 0 K, so above 300 K a real crystal's coefficient usually rises further than these do.", "The full quasi-harmonic approximation, which lets the crystal soften as it swells and here, as a simplification, takes each frequency as a straight line in the strain, tends to overshoot in insulators.", "The listed modes are at the volume of 0 K, and their Grüneisen parameters are for pressure from all sides. A single mode's is less sure than a group's, above all at a low frequency.", "Left out are defects, melting and other changes of phase, and any anharmonicity beyond the modes' shift with strain.", "A mean coefficient is over the directions, and at one temperature unless a range is named. The bulk moduli are Reuss's bound. Those at 0 and 300 K are the static lattice's at those temperatures' volumes, so they have only the softening that comes from swelling. The modes are grouped by frequency, and their Grüneisen parameters are weighted by heat capacity. Those, the thermal pressures and any compliances are at the volume of 0 K with zero-point motion, and the mean coefficient is the thermal pressure over three times the modulus there.", "Wavevectors q are in the reciprocal axes of the conventional cell.", "The remaining notes are on the crystal's structure and ground state.", "The gap of an oxide of Zn, Cd, In or tetravalent Sn in r²SCAN is often half the real one."], "caution": "Some of these results are doubtful; see the notes after them.", "structure": {"cell": {"a": 10.398, "b": 6.478, "c": 7.649, "beta": 132.82}, "sites": [["Mg", "2a", 0, 0, 0], ["Zn", "2a", 0.0854, 0, 0.6678], ["Zn", "2a", 0.5023, 0, 0.0019], ["Zn", "2a", 0.5832, 0, 0.6656], ["Zn", "4b", 0.2499, 0.2514, 0.4994], ["Zn", "4b", 0.3349, 0.2482, 0.167], ["O", "2a", 0.1894, 0, 0.9999], ["O", "2a", 0.2754, 0, 0.6672], ["O", "2a", 0.6926, 0, 0.0006], ["O", "2a", 0.775, 0, 0.6682], ["O", "4b", 0.0245, 0.2493, 0.166], ["O", "4b", 0.441, 0.2505, 0.5001]], "relaxed_in": "r²SCAN", "starting_structure": "an ordered model of a disordered alloy, made by putting other elements into a structure from the Materials Project or the Crystallography Open Database and relaxing it with the learned potential PET-OMat"}, "values": {"mean_linear_expansion_at_300_K_1e-6_per_K": 4.0, "expansion_by_axis_at_300_K_1e-6_per_K": {"a": 2.3, "b": 4.8, "c": 3.8}, "principal_expansions_at_300_K_1e-6_per_K": [2.3, 4.8, 5.1], "mean_linear_expansion_by_temperature_1e-6_per_K": {"100 K": -0.5, "200 K": 2.3, "300 K": 4.0, "400 K": 5.0, "500 K": 5.5, "700 K": 5.9, "1000 K": 6.2, "1300 K": 6.3}, "mean_linear_expansion_from_300_to_1000_K_1e-6_per_K": 5.6, "fully_quasi_harmonic_expansion_at_300_K_1e-6_per_K": 4.1, "mean_gruneisen_parameter_at_300_K": 0.63, "mean_frequency_by_half_of_the_modes_cm-1": {"lower": 167, "upper": 485}, "gruneisen_parameter_by_half_of_the_modes": {"lower": -0.1, "upper": 1.7}, "part_of_mean_expansion_by_half_of_the_modes_1e-6_per_K": {"lower": -0.4, "upper": 4.4}, "thermal_pressure_at_300_K_MPa_per_K": 1.7, "zero_point_swelling_percent_of_volume": 0.73, "volume_at_300_K_Å3_per_atom": 11.91, "density_at_300_K_g_per_cm3": 5.32, "static_bulk_modulus_GPa": 146, "bulk_modulus_at_0_K_GPa": 143, "bulk_modulus_at_300_K_GPa": 142, "heat_capacity_at_constant_pressure_at_300_K_J_per_K_mol_atoms": 19.9, "specific_heat_at_300_K_J_per_g_K": 0.521, "calculated_wavevectors": [{"at": "q = (0, 0, 1/2)", "percent_of_zone": 50.0, "modes_as_cm-1_and_gruneisen_parameter": [[67, -1.7], [72, -1.7], [79, -0.5], [82, -0.6], [104, -1.2], [106, -1.2], [110, -1.1], [116, -1.2], [119, -0.9], [132, -0.7], [150, -0.1], [151, -0.1], [157, 0.2], [161, 0.9], [166, 0.6], [166, 0.0], [174, 0.38], [219, 0.47], [242, 1.11], [244, 1.12], [249, 1.11], [291, 0.93], [306, 1.0], [316, 0.95], [390, 2.01], [398, 1.97], [408, 2.03], [421, 1.94], [431, 1.88], [431, 1.88], [435, 1.88], [447, 1.91], [471, 1.7], [474, 1.7], [476, 1.72], [478, 1.7], [486, 1.61], [498, 1.64], [510, 1.6], [514, 1.79], [519, 1.35], [522, 1.48], [537, 1.31], [538, 1.34], [540, 1.31], [547, 1.41], [563, 1.23], [600, 1.32]]}, {"at": "q = (1/2, 1/2, 0)", "percent_of_zone": 50.0, "modes_as_cm-1_and_gruneisen_parameter": [[80, -1.3], [81, -1.2], [85, -1.3], [85, -1.3], [103, -1.1], [111, -1.1], [115, -0.9], [126, -0.8], [136, -0.2], [138, -0.1], [145, -0.2], [153, -0.1], [156, 0.1], [167, 0.2], [170, 0.1], [176, 0.51], [183, 1.06], [218, 0.74], [232, 1.1], [236, 1.15], [243, 1.14], [287, 0.89], [300, 0.91], [310, 0.95], [403, 1.97], [413, 1.99], [413, 1.94], [420, 1.92], [427, 1.94], [440, 1.91], [443, 1.82], [454, 1.76], [462, 1.7], [465, 1.72], [469, 1.68], [478, 1.68], [482, 1.69], [494, 1.67], [509, 1.75], [515, 1.74], [525, 1.34], [528, 1.44], [532, 1.32], [538, 1.3], [545, 1.33], [552, 1.36], [559, 1.22], [597, 1.34]]}]}, "ground_state": {"method": "r²SCAN", "program": "dft", "energy_above_hull_meV_per_atom": 12, "magnetic_order": "none"}, "notes_on_the_results": {"notes": ["The wavevectors were chosen by the learned potentials PET-OMAD and PET-MAD, which give 3.6 and 4.2 × 10⁻⁶/K for the mean coefficient, on structures that the potentials relaxed and DFT didn't.", "This set is a coarse one, and no finer set could be had, so how much is missed by sampling so few wavevectors isn't known.", "The Grüneisen parameter of each group of modes may be off by 0.4 or more.", "Modes with a negative Grüneisen parameter, which stiffen as the crystal swells, take 1.7 × 10⁻⁶/K from the mean coefficient, which is 30% of what the rest adds. They lie at 98 cm⁻¹ on average, with 83% of their kinetic energy on Zn.", "In so low a symmetry the expansion's principal directions needn't be the cell's axes. That of the lowest coefficient lies at 0° to a, 90° to b and 47° to c, and that of the highest at 90° to a, 90° to b and 43° to c. At the rate that holds at 300 K, β changes by −0.08° for each 1000 K.", "In DFT the crystal has no imaginary mode at the wavevectors that were calculated for these numbers, near the volume that zero-point motion gives it. It is stable throughout the zone in the learned potentials PET-OMAD, PET-MAD and PET-OMat, on structures that the potentials relaxed and DFT didn't.", "A separate calculation of its harmonic spectrum, by frozen waves, found no imaginary mode at its own wavevectors."]}, "run_times": {"this_property": ["The learned potential PET-OMAD, relaxation, and quasi-harmonic phonons in supercells (16-atom unit cell): 75 s on 16 vCPUs (AMD EPYC).", "The learned potential PET-MAD, relaxation, and quasi-harmonic phonons in supercells (16-atom unit cell): 97 s on 16 vCPUs (Intel Xeon).", "The learned potential PET-OMat, relaxation, and quasi-harmonic phonons in supercells (16-atom unit cell): 82 s on 16 vCPUs (Intel Xeon).", "r²SCAN single point, 84 runs (16 atoms, 108 k-points): 16 to 29 s each on 4 vCPUs (AMD EPYC), summing to 33 min.", "r²SCAN single point, 608 runs (32 atoms): from 15 s (64 k-points) to 38 s (75 k-points) on 16 vCPUs (AMD EPYC), summing to 4.7 h.", "Together these used 78 vCPU-hours."]}}